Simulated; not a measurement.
{"formula": "Ca5Ag2In", "space_group": "I4/mcm", "property": "plasma frequency and Fermi velocity", "method": {"name": "r²SCAN", "program": "The DFT code and BoltzTraP2 26.3.1", "known_error": "In our tests on 28 metals, its plasma frequencies missed the measured ones by 13% in the median and were mostly too high, most of all in the magnets Fe and FeSn, at 1.7 and 2.6 times the measured."}, "notes": ["BoltzTraP2 interpolated the bands from 1939 irreducible k-points. The sums over the Fermi surface are at 300 K, without spin–orbit coupling. The plasma frequency is Drude's, unscreened. All electrons are taken to have one mean free path λ, which isn't calculated. Correlations that make electrons heavier are left out."], "structure": {"cell": {"a": 8.099, "c": 14.828}, "sites": [["Ca", "4c", 0, 0, 0], ["Ca", "16l", 0.1706, 0.6706, 0.1433], ["Ag", "8h", 0.3772, 0.8772, 0], ["In", "4a", 0, 0, 0.25]], "relaxed_in": "r²SCAN", "starting_structure": "a calculated one from the Alexandria database"}, "values": {"plasma_frequency_eV": 2.53, "rms_fermi_velocity_1e5_m_per_s": 3.52, "resistivity_times_mean_free_path_1e-16_ohm_m2": 29.2, "lowest_plasma_frequency_eV": 2.48, "highest_plasma_frequency_eV": 2.61, "resistivity_times_mean_free_path_along_best_axis_1e-16_ohm_m2": 29.0, "resistivity_times_mean_free_path_along_worst_axis_1e-16_ohm_m2": 29.4}, "ground_state": {"method": "r²SCAN", "program": "dft", "energy_above_hull_meV_per_atom": 0, "magnetic_order": "none"}, "notes_on_the_results": {"notes": ["The plasma frequency is 2.48 eV in the ab plane and 2.61 along c, with a root mean square of 2.53. On their own k-mesh, these sums have 0.60 states per eV and atom at the Fermi level.", "The resistivity times λ is 29.0 × 10⁻¹⁶ Ω m² in the ab plane and 29.4 along c, with a harmonic mean of 29.2."]}, "run_times": {"this_property": ["r²SCAN single point with band energies, 12 runs (16 atoms, 5×5×5 k-mesh): from 12 s (bands at 22 k-points) to 89 s (bands at 970 k-points) on 16 vCPUs (AMD EPYC), summing to 8.4 min.", "BoltzTraP2, band interpolation and Boltzmann transport, 6 runs (16 atoms, 11 bands): from 3 s (22 irreducible k-points) to 35 s (1,939 irreducible k-points) on 4 vCPUs (AMD EPYC), summing to 57 s.", "Together these used 2.3 vCPU-hours."]}}